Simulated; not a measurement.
{"formula": "Bi3SbTe6", "space_group": "R-3m", "property": "a dopant's or impurity's charge states, levels and formation energy", "of": {"defect": "interstitial Ar"}, "series": ["Guests between the atoms in Bi3SbTe6 (R-3m)", "Ar between the atoms in different crystals"], "results": {"r²SCAN+rVV10": {"method": {"name": "r²SCAN+rVV10 supercell at one k-point, searched from several starting structures in PBEsol, corrected for its size, and set against HSE06's band edges, with the energies of the states that are stable or nearly so from a larger supercell of 120 atoms at four k-points", "program": "VASP 6.6.1 for the supercells and the alignment of the band edges, and our DFT code for the host's permittivities, gap in HSE06 and competing phases, with our own scripts for the search, the relaxations and the size correction", "known_error": "As it's run here, against 10 measured levels of interstitials (all in Si or Ge), this method was 0.08 eV off on average, or 7% of the gap (18% at worst), where guessing mid-gap is 27% off. Any that it didn't find in the gap (2) count as at its edge. That passed our mark. For impurities of all sorts it missed our pass mark in Ge, since it lacked over a fifth of the levels and it often mistook the change from one guest to another: 29 levels were 24% of the gap off on average, and mostly too high. The tests of the method as it's run here weren't blind: the calculation, and our rules for which values count, were refined after results on those cases had been seen, though nothing was fitted to them. Formation energies were checked only for 8 interstitial 3d metals in Si, and were 0.43 eV (16%) from measured ones on average, and mostly too low.", "formation_energies": "They are VASP's, all lowered by 0.05 eV, which is our DFT code's difference from it on single points at a charge of 0, each with its own elements. That is because VASP's PAW files here are lighter."}, "values": {"host_band_gap_in_HSE06_eV": 0.7, "stable_charges": [0], "transition_levels": [], "formation_energy_with_fermi_level_at_valence_band_top_eV": {"+4": 2.06, "+3": 2.44, "+2": 2.34, "0": 1.86}, "formation_energy_with_fermi_level_in_mid_gap_eV": 1.86, "growth_for_these_energies": {"favours_the_defect": "most", "chemical_potentials_from_elements_at_0_K_eV": {"Ar": 0.0}, "in_equilibrium_with": ["elemental Ar"]}}, "bader_charges": {"method": "Bader's partition of r²SCAN+rVV10's density in our DFT code, on VASP's structures and spins, in units of e. They are usually much smaller than formal charges.", "by_the_cell's_charge": {"0": {"guest": -0.11, "nearest_neighbours": [{"element": "Bi", "count": 2, "mean_charge": 0.76, "in_the_perfect_crystal": 0.75}, {"element": "Te", "count": 6, "mean_charge": -0.41, "in_the_perfect_crystal": -0.4}]}}}, "second_code": {"method": "Our DFT code repeated the stable states in r²SCAN+rVV10 as single points on VASP's structures and spins, with its own PAW files and its own energies of the elements. It then searched each for a lower electronic state, with the spin free and the atoms held. The structures, the band edges, any change in a larger supercell and any hydrogen-like estimate are taken from the first calculation, so those aren't checked.", "formation_energy_from_the_elements_in_mid_gap": {"VASP_eV": 1.91, "dft_eV": 1.86, "difference_as_percent": -2.6}, "search_by_charge": {"0": "It found no state more than 0.05 eV lower."}}}, "HSE06": {"method": {"name": "HSE06 supercell at one k-point, with the atoms relaxed from where r²SCAN+rVV10 left them after a search in PBEsol, and corrected for its size, with r²SCAN+rVV10's changes of energy in a larger supercell of 120 atoms at four k-points", "program": "Our DFT code, after the semilocal runs in VASP 6.6.1, with our own scripts for the search, the relaxations and the size correction", "known_error": "As it's run here, against 9 measured levels of interstitials (all in Si or Ge), this method was 0.13 eV off on average, or 12% of the gap (28% at worst), where guessing mid-gap is 26% off. Any that it didn't find in the gap (2) count as at its edge. That missed our pass mark, since it lacked over a fifth of the levels. It gave no value for 1 more. For impurities of all sorts it missed our pass mark in Ge, since it lacked over a fifth of the levels and it often mistook the change from one guest to another: 30 levels were 24% of the gap off on average, and mostly too high. The tests of the method as it's run here weren't blind: the calculation, and our rules for which values count, were refined after results on those cases had been seen, though nothing was fitted to them."}, "values": {"host_band_gap_eV": 0.72, "stable_charges": [4, 0], "further_charges_may_be_stable": true, "transition_levels": [{"charges": "+4/0", "above_valence_band_eV": 0.03, "below_conduction_band_eV": 0.69}]}}, "DD-RSH-CAM": {"method": {"name": "DD-RSH-CAM supercell at one k-point, with the atoms relaxed from where r²SCAN+rVV10 left them after a search in PBEsol, and corrected for its size, with r²SCAN+rVV10's changes of energy in a larger supercell of 120 atoms at four k-points", "program": "Our DFT code, after the semilocal runs in VASP 6.6.1, with our own scripts for the search, the relaxations and the size correction", "known_error": "As it's run here, against 9 measured levels of interstitials (all in Si or Ge), this method was 0.23 eV off on average, or 20% of the gap (54% at worst), and mostly too high, where guessing mid-gap is 26% off. Any that it didn't find in the gap (2) count as at its edge. That missed our pass mark, since it lacked over a fifth of the levels. It gave no value for 1 more. For impurities of all sorts it missed our pass mark in Ge, since it lacked over a fifth of the levels and it often mistook the change from one guest to another: 30 levels were 23% of the gap off on average, and mostly too high. The tests of the method as it's run here weren't blind: the calculation, and our rules for which values count, were refined after results on those cases had been seen, though nothing was fitted to them."}, "values": {"host_band_gap_eV": 0.56, "stable_charges": [0], "transition_levels": []}}}, "formation_energy_from_the_elements_in_mid_gap": {"about": "The guest comes from its element at 0 K, and any atom that it replaces returns to its own, so no compound limits their chemical potentials. The Fermi level is in the middle of HSE06's gap, and each method has its own lowest charge there. The elements have r²SCAN's structures and magnetic orders in each method, but for weak moments and moves worth under 0.05 eV, and any change that r²SCAN found in a larger supercell is added in each. Unless it's noted otherwise, the r²SCAN and rev-vdW-DF2 values are VASP's, shifted by our DFT code's difference from it on single points in r²SCAN. The HSE06 value comes from the same code and supercells as its levels, with no dispersion forces. The rev-vdW-DF2 value comes from single points in VASP on r²SCAN's structures and spins, at each charge within 0.5 eV of the lowest in r²SCAN. HSE06's and rev-vdW-DF2's formation energies haven't been checked against measurements.", "r²SCAN+rVV10": {"program": "VASP, shifted towards our DFT code", "charge": 0, "energy_eV": 1.86}, "HSE06": {"program": "our DFT code", "charge": 0, "energy_eV": 2.1, "by_charge_with_fermi_level_at_valence_band_top_eV": {"+4": 2.0, "0": 2.1}}, "rev-vdW-DF2": {"program": "VASP, shifted towards our DFT code", "charge": 0, "energy_eV": 1.93}, "agreement": {"on_the_sign": "they agree", "spread_eV": 0.24, "spread_as_percent_of_the_mean_size": 12}}, "explaining_quantities": {"about": "These are for the first supercell, and the charges that came out stable, except those whose energy is only an estimate. Each functional relaxes from the last one's structure, and stops once it's predicted to gain under 8 meV more (16 in r²SCAN, after its first step), so distances may be a few hundredths of an Å off its own minimum, or still the last one's. One k-point can split bonds that should be equal, by as much as 6% for a soft centre in a narrow gap, and so a splitting of that size doesn't show a real distortion. A guest's move off its site may be false too. Orbitals are Kohn–Sham ones at the supercell's one k-point, which misses the band edges, and count from that functional's own valence-band top with no correction for the cell's charge, so they aren't transition levels. The nearest atoms needn't all be bonded.", "host_band_edges_on_r²SCAN+rVV10's_structure_with_the_mean_potentials_aligned": {"r²SCAN+rVV10": {"valence_band_top_eV": 0.0, "conduction_band_bottom_eV": 0.53}, "HSE06": {"valence_band_top_eV": -0.16, "conduction_band_bottom_eV": 0.54}}, "host_static_permittivity_in_r²SCAN_principal_values": [25.4, 127.7, 127.7], "r²SCAN+rVV10": {"moments_and_shares": "within VASP's atomic spheres", "by_charge": {"0": {"nearest_atoms_Å": {"Te": [3.14, 3.16, 3.17, 3.18, 3.18, 3.2], "Bi": [3.31, 3.33]}, "largest_move_of_a_host_atom_Å": 0.3, "the_cell's_moment_μB": 0, "highest_filled_orbital": {"eV": -0.35, "percent_on_the_guest": 0}, "lowest_empty_orbital": {"eV": 0.97, "percent_on_the_guest": 0}}}}, "HSE06": {"moments_and_shares": "Hirshfeld's and Voronoi's, in our DFT code", "by_charge": {"+4": {"nearest_atoms_Å": {"Bi": [3.27], "Sb": [3.35], "Te": [3.37, 3.43, 3.76, 3.76]}, "largest_move_of_a_host_atom_Å": 2.72, "the_cell's_moment_μB": 0, "highest_filled_orbital": {"eV": -0.33, "percent_on_the_guest": 0}, "lowest_empty_orbital": {"eV": 0.86, "percent_on_the_guest": 1}}, "0": {"nearest_atoms_Å": {"Te": [3.16, 3.17, 3.19, 3.2, 3.2, 3.22], "Bi": [3.33, 3.34]}, "largest_move_of_a_host_atom_Å": 0.3, "the_cell's_moment_μB": 0, "highest_filled_orbital": {"percent_on_the_guest": 1}, "lowest_empty_orbital": {"eV": 1.21, "percent_on_the_guest": 0}}}}, "DD-RSH-CAM": {"moments_and_shares": "Hirshfeld's and Voronoi's, in our DFT code", "by_charge": {"0": {"nearest_atoms_Å": {"Te": [3.16, 3.17, 3.19, 3.19, 3.2, 3.21], "Bi": [3.32, 3.33]}, "the_cell's_moment_μB": 0, "highest_filled_orbital": {"eV": -0.36, "percent_on_the_guest": 1}, "lowest_empty_orbital": {"eV": 1.06, "percent_on_the_guest": 0}}}}}, "structure": {"host": {"relaxed_in": "r²SCAN+rVV10", "relaxed_by": "our DFT code", "cell": {"a": 8.738, "c": 31.27}, "sites": [["Bi", "18h", 0.1658, 0.8342, 0.7317], ["Sb", "6c", 0, 0, 0.3973], ["Te", "3a", 0, 0, 0], ["Te", "6c", 0, 0, 0.2124], ["Te", "9e", 0.5, 0, 0], ["Te", "18h", 0.162, 0.838, 0.5479]], "starting_structure": "an ordered model of a disordered alloy, made by putting other elements into a structure from the Materials Project or the Crystallography Open Database and relaxing it with the learned potential PET-OMat"}, "defect_in_r²SCAN+rVV10": {"supercell_vectors_Å": [[-4.369, -2.523, -10.423], [8.738, 5.045, -10.423], [0.0, -15.135, 0.0]], "the_16_nearest_atoms_from_the_guest_by_charge_Å": {"0": [["Te", 0.04, 2.69, 1.63], ["Te", -0.07, -2.72, -1.6], ["Te", -2.42, 1.22, -1.65], ["Te", 2.38, -1.27, 1.68], ["Te", 2.43, 1.28, -1.61], ["Te", -2.43, -1.32, 1.61], ["Bi", 0.02, -0.05, -3.31], ["Bi", -0.04, 0.0, 3.33], ["Te", 4.34, -2.44, -1.44], ["Te", 4.34, 2.42, 1.51], ["Te", -4.37, 2.4, 1.46], ["Te", -4.37, -2.47, -1.49], ["Te", 0.01, 5.07, -1.43], ["Te", -0.02, -5.11, 1.45], ["Bi", -2.23, 3.79, -3.19], ["Bi", 2.18, -3.84, -3.2]]}}}, "notes": {"on all the methods": ["Charges from +4 to −2 were calculated, in a supercell of 60 atoms whose images lie 11.6 Å apart. There, at one mean-value k-point, away from Γ, VASP relaxed 126 defect structures with PBEsol, and then, with r²SCAN+rVV10, the best at each charge that the defect held. A relaxation stops, often at its first step in the second functional, once it is predicted to gain under 4 meV more in the first or 8 meV in the second (16 after its first step), and that gain is counted. One that runs out of steps may have up to 50 meV left. The size correction (after Kumagai and Oba) uses a static permittivity of 25 to 128 by axis. Of the structures in PBEsol, 72 began from random places, at charges of +4, +3 and 0, and nine of these came to no usable end. An earlier best structure at each such charge was also relaxed further in PBEsol, towards a tolerance of 0.2 meV. Where PBEsol left other forms near the best there, the lowest few were relaxed in r²SCAN+rVV10 too. Last, seven in PBEsol began from the best structure of a nearby charge, which led to a lower state at a charge of +2. That stage, with its finds carried to nearby charges, lowered the first supercell's own state by 0.21 eV at +2.", "Only its likeliest places and some random ones were calculated, so a lower one may have been missed.", "A guest that takes a host atom's site, and leaves that atom between the others, can count as this defect too, but the search often misses such forms. The values aren't compared with those of the two as separate defects, which may cost less.", "Only the nearest neighbours are listed, so longer bonds may be left out.", "Every value leaves out spin–orbit coupling, which in r²SCAN+rVV10 narrows the host's gap by 0.46 eV (84%).", "The host was relaxed with its symmetry kept. On a coarser k-mesh that both codes took, VASP's gap with the supercell's PAW files differs from our DFT code's in HSE06 by −0.063 eV (−9.0%), and in DD-RSH-CAM by −0.051 eV (−9.0%). The conduction-band bottom is set by our DFT code's gap, so depths below it from VASP's cells would change by as much against VASP's own.", "DD-RSH-CAM's share of exact exchange comes from the electronic permittivity in r²SCAN, and wasn't made self-consistent. Fitted to the screening in the random-phase approximation on r²SCAN's bands, its inverse range is 1.16 Å⁻¹.", "Spin–orbit coupling closes the host's gap in r²SCAN, or nearly does, and may invert its bands, so that gap's change may understate how far the edges move.", "The search can still miss a lower structure. In 91 settled defects of a random sample, twelve further random starting structures at each charge that they held lowered the least energy at some Fermi level by over 0.1 eV in 11, in r²SCAN's first supercell. The median of those falls was 0.4 eV (17% of the gap), and the largest 1.9 eV. Counting unstable charges too, 27 of 424 states fell by over 0.1 eV. This record's search had one more round than was tested there, and how often that still misses a structure wasn't measured.", "At a charge of +2, the search's last stage replaced its earlier state, for a gain of under 0.5 eV. That earlier state could still be the lower in a larger supercell or a hybrid.", "To scale any error here, 0.1 eV is 14% of this crystal's gap in HSE06. The tests and other runs of ours that the methods' notes cite mostly used earlier builds of the programs."], "on r²SCAN+rVV10": ["Aligned by the mean electrostatic potential, HSE06's valence-band top lies 0.16 eV below r²SCAN+rVV10's, and its conduction-band bottom level with r²SCAN+rVV10's, whose gap is 0.53 eV with the supercell's settings. Unless it is said below, a deep level stays put while those edges move, so its depth changes by that edge's shift.", "With r²SCAN+rVV10, VASP also relaxed the states that are stable or nearly so in a larger supercell, of 120 atoms whose images lie 16.9 Å apart, and corrected them likewise. That changed their energies by −0.03 eV at +4 and −0.13 eV at 0. In that cell they and the perfect crystal were last relaxed with four k-points in place of one, which by itself changed their energies by up to 0.16 eV. The results include those changes, while the structures are the first cell's. Any other charge takes the change of the nearest one that was repeated. Counting from the valence-band top, the first cell alone gave no level in the gap. A still larger cell might move the formation energy by up to as much again, either way.", "The defect is neutral at every Fermi level, with no level in the gap. No positive state was found to be stable in the gap (though the crossing (+4/0) lies only 0.05 eV inside the valence band).", "At a charge of 0, it has 6 Te at 3.14 to 3.20 Å and 2 Bi at 3.32 Å.", "At a charge of +4 it or the atoms near it can rearrange, but the best such structure that was found misses being stable by 0.20 eV where it comes nearest: it has 1 Bi at 3.25 Å, 1 Sb at 3.32 Å and 4 Te at 3.35 to 3.75 Å, and one Te atom has moved 2.7 Å away from it.", "With the Fermi level at the valence-band top, the formation energy is 3.01 eV at a charge of +1. By these runs that charge is never stable, and in a larger cell the defect may not keep it.", "The supercell's shape and volume were held, and the strain around this Ar reaches its images, so the formation energies may be too high or too low.", "The chemical potentials rest on energies at 0 K in r²SCAN+rVV10, by our DFT code, of the elements, the host and any competing phases, each relaxed within its symmetry and searched for lower magnetic states in small cells. Those phases were picked from lists of known and predicted crystals by earlier calculations and learned potentials' estimates, so one may have been missed. Unmeasured cells that seem to be only the host with a little of the guest weren't counted."], "on HSE06": ["Where this defect is positive, the Ar atom itself probably stays neutral, and the carriers lie mostly on the host's atoms, so those levels aren't Ar's own. It wasn't tested whether the same distortion would hold them without the Ar, and no barrier to it was calculated.", "Our DFT code then relaxed the perfect cell and five of the defect's structures in HSE06, on the same lattice but without dispersion forces. The perfect cell's atoms moved by up to 0.04 Å, which gained 0.05 eV, and the defect's structures were given the same moves beforehand. The valence-band top and the gap of 0.72 eV are HSE06's by our DFT code for the crystal's own cell, whose atoms were relaxed likewise, but on a k-mesh and with its symmetry kept. That widened the gap by 0.02 eV.", "At each structure's end our DFT code searched for a lower electronic state, with the net spin free. The atoms were held in that search, so it can miss a state that is lower only once they have moved. For the states that count it found none more than 0.03 eV lower.", "With r²SCAN+rVV10, VASP also relaxed the states that are stable or nearly so in a larger supercell, of 120 atoms whose images lie 16.9 Å apart, and corrected them likewise. That changed their energies by −0.03 eV at +4 and −0.13 eV at 0. In that cell they and the perfect crystal were last relaxed with four k-points in place of one, which by itself changed their energies by up to 0.16 eV. HSE06 wasn't run in that cell, and its energies at those charges are given the same changes. Any other charge takes the change of the nearest one that was repeated.", "As the Fermi level rises through the gap, the defect's charge goes from +4 to 0. (+4/0) lies 0.03 eV above the valence-band top and 0.69 eV below the conduction-band bottom. It takes more than one electron at once, and there the charge +3 lies 0.40 eV higher, +2 lies 0.28 eV higher and +1 lies at most 0.03 eV higher (which is what a free hole adds to the charge of 0), so the size of any negative U isn't known. No negative state was found to be stable in the gap.", "Counting from the valence-band top, the study from r²SCAN+rVV10's energies, in HSE06's gap of 0.70 eV on r²SCAN's structure, has no level in the gap.", "At a charge of 0, it has 6 Te at 3.16 to 3.22 Å and 2 Bi at 3.33 Å. At a charge of +4, it has 1 Bi at 3.27 Å, 1 Sb at 3.35 Å and 4 Te at 3.37 to 3.76 Å, and one Te atom has moved 2.7 Å away from it.", "At a charge of +2 it can rearrange, but the best such structure that was found misses being stable by 0.28 eV where it comes nearest: it has 3 Te at 3.01 to 3.35 Å and 1 Bi at 3.12 Å, and one Te atom has moved 1.8 Å away from it.", "The defect's own relaxation in HSE06 gained 0.05 eV at +4, 0.05 eV at +3, 0.04 eV at +2, 0.04 eV at +1 and 0.01 eV at 0.", "The following capture's numbers are only for information, and aren't settled, since one of its two states isn't counted as stable. At a charge of +3 the defect can capture a hole from the valence-band top, which frees 0.42 eV. The atoms then move, by 6.5 amu^½ Å in mass-weighted distance, and give 0.31 eV to phonons, so the emission peaks at 0.12 eV. Of that relaxation, 0.06 eV is the correction for the cell's size, mostly for the ions' polarisation beyond it. The motion and its forces are only those within the cell. By the forces that set off that motion, the phonons' mean energy is 11 meV, and so the Huang–Rhys factor is 27. That makes the band 0.14 eV wide at half its height in the cold, and 0.30 eV at 300 K. The two states' parabolas cross 0.01 eV up, which is the classical barrier to capture without light. Any error in HSE06's gap passes into these energies. This capture is at the level (+4/+3), 0.42 eV above the valence-band top and 0.30 eV below the conduction-band bottom. That isn't among the levels above, since the state at a charge of +3 misses being stable by 0.40 eV where it comes nearest. In that state, with one unpaired electron and 32% of the atoms' spin on one Te, it has 1 Bi at 3.25 Å, 4 Te at 3.32 to 3.73 Å and 1 Sb at 3.35 Å, and one Te atom has moved 2.6 Å away from it.", "That near the valence-band top, and at so high a charge, (+4/0) may not lie in the gap at all, given the error of the correction for the cell's size.", "At a charge of +4 it has pushed one Te so far that it may have taken that atom's site, and left that atom as the interstitial. The two may then cost less apart."], "on DD-RSH-CAM": ["Our DFT code then relaxed the perfect cell and five of the defect's structures in DD-RSH-CAM, on the same lattice but without dispersion forces. The perfect cell's atoms moved by up to 0.02 Å, which gained 0.01 eV, and the defect's structures were given the same moves beforehand. The valence-band top and the gap of 0.56 eV are DD-RSH-CAM's by our DFT code for the crystal's own cell, whose atoms were relaxed likewise, but on a k-mesh and with its symmetry kept. That hardly changed the gap. DD-RSH-CAM's share of exact exchange falls from 100% at short range to 4% at long range, which is the inverse of the crystal's electronic permittivity, and is half way between at 0.4 Å.", "At each structure's end our DFT code searched for a lower electronic state, with the net spin free. The atoms were held in that search, so it can miss a state that is lower only once they have moved. For the states that count it found none more than 0.03 eV lower.", "With r²SCAN+rVV10, VASP also relaxed the states that are stable or nearly so in a larger supercell, of 120 atoms whose images lie 16.9 Å apart, and corrected them likewise. That changed their energies by −0.03 eV at +4 and −0.13 eV at 0. In that cell they and the perfect crystal were last relaxed with four k-points in place of one, which by itself changed their energies by up to 0.16 eV. DD-RSH-CAM wasn't run in that cell, and its energies at those charges are given the same changes. Any other charge takes the change of the nearest one that was repeated.", "The defect is neutral at every Fermi level, with no level found in the gap. No positive state was found to be stable in the gap (though the crossing (+4/0) lies only 0.10 eV inside the valence band). No negative state was found to be stable in the gap.", "Counting from the valence-band top, the study from r²SCAN+rVV10's energies, in HSE06's gap of 0.7 eV, has no level in the gap.", "At a charge of 0, it has 6 Te at 3.16 to 3.21 Å and 2 Bi at 3.33 Å.", "At a charge of +4 it can rearrange, but the best such structure that was found misses being stable by 0.40 eV where it comes nearest: it has 1 Bi at 3.27 Å, 1 Sb at 3.34 Å and 4 Te at 3.36 to 3.76 Å, and one Te atom has moved 2.7 Å away from it.", "The defect's own relaxation in DD-RSH-CAM gained 0.03 eV at +4, 0.03 eV at +3, 0.02 eV at +2, 0.03 eV at +1 and 0.01 eV at 0."]}, "run_times": ["HSE06 single point, with a search for lower states, in our DFT code, 2 runs (60 to 61 atoms): 509 to 739 s each on 8 vCPUs (Intel Xeon).", "HSE06 relaxation, with a search for lower states, in our DFT code, 6 runs (60 to 61 atoms): 371 to 2,228 s each on 8 vCPUs (Intel Xeon).", "HSE06 band edges of the host in our DFT code, 2 runs (20 atoms): 40 to 47 s each on 16 vCPUs (AMD EPYC).", "HSE06 relaxation of the host's own cell in our DFT code (20 atoms): 63 s on 8 vCPUs (AMD EPYC).", "DD-RSH-CAM single point, with a search for lower states, in our DFT code (60 atoms): 834 s on 8 vCPUs (Intel Xeon).", "DD-RSH-CAM relaxation, with a search for lower states, in our DFT code, 6 runs (60 to 61 atoms): 1,115 to 2,618 s each on 8 vCPUs (Intel Xeon).", "DD-RSH-CAM band edges of the host in our DFT code, 2 runs (20 atoms): 50 to 56 s each on 16 vCPUs (AMD EPYC).", "DD-RSH-CAM relaxation of the host's own cell in our DFT code (20 atoms): 223 s on 8 vCPUs (Intel Xeon).", "HSE06 single point of a reference in our DFT code (1 atoms): 5 s on 8 vCPUs (AMD EPYC).", "r²SCAN+rVV10 single point, with a search for lower states, in our DFT code, 2 runs (60 to 61 atoms): 145 to 146 s each on 8 vCPUs (Intel Xeon).", "r²SCAN+rVV10 single point of a reference in our DFT code (1 atoms): 7 s on 8 vCPUs (Intel Xeon)."]}